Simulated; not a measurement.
{"material": "amorphous SiO₂/largely crystalline HfO₂ with an oxide layer of 75% Ge and 25% Al", "family": "dipole layers between amorphous silica and largely crystalline hafnia", "design": {"dopant": "Ge", "codopant": "Al", "share": 25}, "added_cations_1e14_per_cm2": {"Al": 1.81, "Ge": 5.44}, "method": "Learned potentials made this structure. NEP89 quenched the two films, and PET-MAD relaxed them, and then, with every mass set to 25 u, melted the middle of the stack at 5000 K, held it at 3200 K for 4.5 ps, cooled it to 1400 K in 9 ps and then to 100 K, and relaxed it. r²SCAN at 500 eV (PAW, Γ point, dipole correction) then relaxed it for up to 12 steps, towards 0.12 eV/Å. Atoms tagged 0 stayed where the potentials put them, and those tagged 2 moved as one body. The undoped stacks' and crystalline oxides' values were calculated beforehand in the DFT code, with the same PAW files. A threshold shift is the vacuum step of a blank, which is the same stack with a layer of HfO₂, less this stack's.", "check_against_measurements": "This method missed its check: for six elements, differences between mean shifts were 0.32 V off, where 0.25 was allowed and predicting no change gives 0.44. That supports a large change's direction, and not its size. The other quantities are unchecked. Measured with Al alone, in other stacks: +40 mV for each 10¹⁴/cm² (Suarez-Segovia et al., IEEE Electron Device Letters), and +0.12 V for 0.56 nm of its oxide (Zheng et al., IEEE Transactions on Electron Devices, 2022). No measured shift was compared for Ge.", "limits": "There is no silicon channel, gate metal or fixed charge, and the layer was put at the interface by hand. The potentials have no explicit long-range electrostatics. PET-MAD's energies favour large dipoles more than r²SCAN's do, so it probably exaggerates differences between layers. The slab's free faces can set its gap. The melt's height is fixed by an assumed volume for each oxide, which the added thickness mostly repeats.", "note": "This is one small glass. Its step scatters from glass to glass by 0.6 to 1.2 V, depending on the layer, so only the mean of many is a prediction. A state's shares are as the DFT code divides it among the atoms, and another division would give other shares.", "zero_of_the_shifts": "The blank only adds HfO₂ to HfO₂, which should shift nothing, yet its vacuum step lies 0.26 ± 0.05 V from that of the stack with no layer, for an unknown cause. So the zero of these shifts is unsure by about that much, and those from the blank were mostly more negative than the measured ones.", "threshold_shift_of_all_cells_V": {"mean": 0.017, "standard_error": 0.077, "cells": 126, "mean_from_the_stack_with_no_layer": 0.277}, "r2SCAN": {"vacuum_step_hafnia_less_silica_eV": -2.68, "slab_gap_eV": 3.852, "highest_filled_state_shares": {"O": 0.96, "Si": 0.03, "Hf": 0.0, "Al": 0.0, "Ge": 0.01}, "lowest_empty_state_shares": {"O": 0.41, "Si": 0.0, "Hf": 0.56, "Al": 0.0, "Ge": 0.02}, "threshold_shift_V": 1.404, "largest_force_left_eV_per_angstrom": 0.101, "dopants": {"Al": {"effective_coordination_number": 3.91, "oxygen_bond_angstrom": 1.786, "share_of_its_oxygens_on_Si": 0.43, "share_of_its_oxygens_on_Hf": 0.29}, "Ge": {"effective_coordination_number": 4.04, "oxygen_bond_angstrom": 1.763, "share_of_its_oxygens_on_Si": 0.61, "share_of_its_oxygens_on_Hf": 0.26}}, "Si_O_Si_bridges": 38, "oxygens_on_one_Si": 20, "O_O_bonds": 0}, "structure_from_the_learned_potentials": {"cell_angstrom": [10.5, 10.5, 29.0], "elements": "O O O O O O Si O Si Si Si O O O O O Si Si Si O O O O O O Si Si Si O O O Si O O O O Si O O O O Si O O O O Si Si O O Si Si O O Si O O O O O Si Si Si Si O O O Si O O O Si O O Hf O O Hf Hf Hf O O O Hf O O O O Hf O O O Hf O O Hf O O O O Hf O Hf O O Hf O O O O O O Hf Hf Hf O Hf Hf O O O Hf Hf O Hf O O O Hf O Hf O O O O O O O O Hf Hf O O Hf Al O Ge O O Ge O O O O Al O O O Ge O O O O Ge Ge Ge O", "tags": "01000110010010111010110110011101111010000110111101110000110000011010101022221112112112212212212122211122122221112211111112221112121121212122221111111111111111111111111", "positions_angstrom": [[2.609, 7.785, 8.234], [6.34, 3.646, 15.546], [5.663, 5.964, 8.451], [4.306, 8.141, 6.286], [8.296, 1.01, 6.123], [4.724, 8.263, 14.286], [6.734, 1.224, 13.138], [8.242, 5.737, 7.446], [5.286, 4.387, 8.385], [8.509, 4.924, 12.994], [10.488, 8.053, 6.4], [6.395, 3.799, 7.376], [3.815, 2.882, 11.788], [2.153, 3.563, 5.666], [5.474, 3.733, 9.858], [0.831, 9.91, 10.23], [2.964, 5.758, 14.282], [8.825, 5.439, 5.96], [1.159, 7.312, 9.043], [3.838, 4.085, 7.723], [4.688, 1.23, 9.989], [0.56, 9.68, 12.857], [0.274, 1.742, 5.956], [4.46, 5.224, 14.667], [3.173, 6.497, 12.839], [6.728, 1.001, 6.453], [0.624, 3.317, 6.2], [2.183, 8.258, 16.231], [7.984, 6.817, 9.663], [8.33, 3.658, 11.991], [6.477, 1.127, 8.081], [5.691, 0.252, 9.188], [9.068, 6.13, 12.09], [6.699, 9.988, 10.175], [0.664, 3.102, 12.125], [6.797, 8.0, 7.47], [0.988, 4.29, 9.194], [1.538, 8.068, 5.882], [9.853, 0.628, 8.151], [2.889, 5.972, 6.211], [6.051, 10.086, 6.029], [1.63, 9.933, 11.7], [1.271, 1.844, 9.608], [4.785, 4.361, 5.306], [1.35, 9.365, 15.456], [1.408, 5.776, 8.839], [5.101, 2.535, 10.892], [0.097, 0.731, 9.591], [9.567, 6.902, 5.662], [10.024, 4.216, 9.937], [6.868, 9.13, 11.538], [9.077, 7.189, 10.839], [9.976, 4.324, 5.63], [4.895, 9.647, 8.351], [7.15, 6.618, 8.264], [6.222, 2.207, 5.469], [2.437, 6.848, 15.399], [0.172, 7.349, 10.426], [7.487, 4.775, 5.197], [0.604, 3.731, 7.755], [3.409, 4.463, 6.189], [5.507, 8.925, 7.032], [6.265, 3.812, 5.755], [6.051, 5.098, 14.924], [9.439, 1.348, 10.622], [0.049, 7.833, 8.052], [7.068, 5.27, 13.657], [2.859, 7.511, 6.651], [8.36, 8.499, 11.49], [9.984, 9.557, 6.051], [6.865, 10.159, 12.776], [9.77, 0.587, 6.544], [8.843, 3.65, 21.789], [1.85, 8.901, 21.796], [7.093, 10.314, 22.274], [3.593, 1.255, 23.803], [0.056, 4.996, 20.129], [3.762, 0.734, 18.285], [1.877, 3.953, 19.573], [5.345, 2.402, 23.377], [7.22, 1.329, 16.461], [5.526, 4.447, 18.009], [3.598, 8.946, 23.754], [7.058, 0.613, 18.414], [3.39, 7.647, 19.772], [1.846, 6.179, 21.986], [7.096, 6.505, 23.798], [2.226, 3.973, 10.182], [7.095, 5.064, 22.273], [1.846, 3.651, 21.792], [7.341, 7.349, 19.503], [5.348, 3.648, 21.79], [3.594, 10.314, 22.277], [5.354, 7.239, 18.015], [8.845, 8.899, 21.792], [6.85, 5.847, 18.092], [0.096, 6.505, 23.8], [5.343, 0.927, 21.988], [7.095, 1.256, 23.799], [5.453, 1.324, 14.152], [0.064, 6.252, 18.124], [3.241, 2.512, 19.128], [8.844, 2.402, 23.374], [3.596, 3.697, 23.748], [1.487, 4.947, 17.92], [1.847, 7.65, 23.378], [1.845, 0.929, 21.988], [0.094, 1.257, 23.801], [3.597, 6.503, 23.799], [8.455, 1.835, 19.183], [8.825, 5.04, 18.1], [3.605, 4.84, 20.203], [0.095, 10.316, 22.277], [3.595, 5.064, 22.272], [8.815, 8.645, 19.804], [9.346, 7.371, 16.798], [5.096, 3.567, 19.662], [10.43, 0.962, 18.494], [7.073, 4.56, 20.064], [5.609, 1.697, 19.138], [9.63, 4.437, 14.125], [5.346, 7.651, 23.374], [1.845, 2.402, 23.376], [0.094, 8.947, 23.752], [5.161, 8.485, 19.643], [3.668, 10.106, 20.081], [8.897, 9.821, 18.007], [8.845, 0.926, 21.986], [1.836, 8.818, 19.566], [5.343, 8.899, 21.789], [5.351, 8.178, 16.179], [7.163, 9.951, 20.135], [5.346, 6.176, 21.984], [5.611, 8.073, 11.7], [7.092, 8.948, 23.749], [9.361, 10.149, 15.217], [7.095, 3.698, 23.75], [5.424, 9.841, 18.094], [0.092, 3.698, 23.747], [0.095, 5.066, 22.274], [8.846, 7.651, 23.377], [8.846, 6.178, 21.986], [10.489, 10.085, 20.147], [8.967, 3.708, 19.674], [0.472, 10.396, 14.401], [6.345, 2.09, 11.817], [0.565, 3.427, 13.893], [3.561, 8.959, 16.714], [2.2, 0.927, 11.96], [4.119, 8.002, 12.658], [7.105, 9.028, 16.1], [1.437, 7.835, 17.643], [0.352, 2.573, 19.514], [1.945, 4.455, 14.256], [8.842, 1.426, 15.448], [1.792, 0.074, 18.292], [2.929, 8.939, 11.748], [0.282, 1.769, 14.471], [9.628, 3.007, 11.092], [6.457, 6.257, 16.01], [8.039, 1.746, 13.926], [0.034, 7.567, 19.662], [4.341, 1.648, 16.621], [2.23, 2.452, 11.078], [8.796, 8.944, 16.377], [5.734, 2.028, 15.698], [9.848, 1.755, 16.844]]}, "structure_after_r2SCAN": {"cell_angstrom": [10.5, 10.5, 29.0], "elements": "O O O O O O Si O Si Si Si O O O O O Si Si Si O O O O O O Si Si Si O O O Si O O O O Si O O O O Si O O O O Si Si O O Si Si O O Si O O O O O Si Si Si Si O O O Si O O O Si O O Hf O O Hf Hf Hf O O O Hf O O O O Hf O O O Hf O O Hf O O O O Hf O Hf O O Hf O O O O O O Hf Hf Hf O Hf Hf O O O Hf Hf O Hf O O O Hf O Hf O O O O O O O O Hf Hf O O Hf Al O Ge O O Ge O O O O Al O O O Ge O O O O Ge Ge Ge O", "tags": "01000110010010111010110110011101111010000110111101110000110000011010101022221112112112212212212122211122122221112211111112221112121121212122221111111111111111111111111", "positions_angstrom": [[2.609, 7.785, 8.234], [6.336, 3.772, 15.576], [5.663, 5.964, 8.451], [4.306, 8.141, 6.286], [8.296, 1.01, 6.123], [4.641, 8.372, 14.254], [6.73, 1.275, 13.115], [8.242, 5.737, 7.446], [5.286, 4.387, 8.385], [8.522, 4.984, 12.989], [10.488, 8.053, 6.4], [6.395, 3.799, 7.376], [3.83, 2.892, 11.803], [2.153, 3.563, 5.666], [5.472, 3.74, 9.854], [0.801, 9.954, 10.232], [2.952, 5.817, 14.278], [8.825, 5.439, 5.96], [1.164, 7.308, 9.03], [3.838, 4.085, 7.723], [4.671, 1.238, 9.983], [0.507, 9.761, 12.844], [0.274, 1.742, 5.956], [4.458, 5.298, 14.643], [3.148, 6.55, 12.838], [6.728, 1.001, 6.453], [0.624, 3.317, 6.2], [2.117, 8.325, 16.219], [7.983, 6.825, 9.667], [8.334, 3.718, 11.994], [6.477, 1.127, 8.081], [5.68, 0.263, 9.181], [9.092, 6.187, 12.1], [6.695, 10.027, 10.184], [0.665, 3.119, 12.138], [6.797, 8.0, 7.47], [1.009, 4.289, 9.187], [1.538, 8.068, 5.882], [9.853, 0.628, 8.151], [2.889, 5.972, 6.211], [6.051, 10.086, 6.029], [1.594, 9.976, 11.69], [1.254, 1.878, 9.62], [4.785, 4.361, 5.306], [1.264, 9.393, 15.417], [1.426, 5.776, 8.845], [5.095, 2.546, 10.879], [0.075, 0.771, 9.589], [9.567, 6.902, 5.662], [10.053, 4.254, 9.949], [6.865, 9.172, 11.539], [9.084, 7.223, 10.824], [9.976, 4.324, 5.63], [4.895, 9.647, 8.351], [7.15, 6.618, 8.264], [6.222, 2.207, 5.469], [2.436, 6.9, 15.423], [0.183, 7.384, 10.421], [7.487, 4.775, 5.197], [0.604, 3.731, 7.755], [3.409, 4.463, 6.189], [5.507, 8.925, 7.032], [6.265, 3.812, 5.755], [6.046, 5.21, 14.916], [9.417, 1.402, 10.614], [0.049, 7.833, 8.052], [7.095, 5.364, 13.678], [2.859, 7.511, 6.651], [8.349, 8.526, 11.484], [9.984, 9.557, 6.051], [6.869, 10.202, 12.787], [9.77, 0.587, 6.544], [8.703, 3.862, 21.772], [1.71, 9.112, 21.779], [6.953, 10.526, 22.258], [3.453, 1.466, 23.786], [-0.072, 5.208, 20.11], [3.647, 0.931, 18.241], [1.751, 4.129, 19.546], [5.205, 2.613, 23.36], [7.173, 1.46, 16.449], [5.399, 4.659, 17.996], [3.458, 9.158, 23.738], [6.93, 0.821, 18.401], [3.288, 7.872, 19.763], [1.706, 6.391, 21.97], [6.956, 6.717, 23.782], [2.254, 3.979, 10.176], [6.955, 5.276, 22.256], [1.706, 3.863, 21.775], [7.22, 7.548, 19.523], [5.208, 3.86, 21.774], [3.454, 10.525, 22.261], [5.274, 7.437, 18.002], [8.705, 9.11, 21.776], [6.751, 6.034, 18.087], [-0.044, 6.717, 23.784], [5.204, 1.139, 21.972], [6.955, 1.468, 23.782], [5.441, 1.415, 14.125], [-0.059, 6.42, 18.15], [3.11, 2.721, 19.055], [8.704, 2.614, 23.357], [3.456, 3.908, 23.732], [1.345, 5.108, 17.9], [1.707, 7.862, 23.362], [1.705, 1.14, 21.971], [-0.046, 1.468, 23.784], [3.457, 6.715, 23.782], [8.326, 2.037, 19.176], [8.706, 5.206, 18.097], [3.461, 5.031, 20.19], [-0.045, 10.527, 22.26], [3.455, 5.276, 22.256], [8.692, 8.844, 19.791], [9.199, 7.558, 16.882], [4.96, 3.773, 19.635], [10.315, 1.161, 18.492], [6.936, 4.766, 20.053], [5.476, 1.903, 19.128], [9.64, 4.489, 14.122], [5.206, 7.863, 23.358], [1.705, 2.613, 23.36], [-0.046, 9.158, 23.735], [5.065, 8.696, 19.622], [3.538, 10.327, 20.056], [8.775, 10.025, 18.002], [8.705, 1.137, 21.97], [1.721, 9.015, 19.537], [5.203, 9.111, 21.773], [5.256, 8.314, 16.136], [7.034, 10.155, 20.12], [5.206, 6.388, 21.967], [5.599, 8.122, 11.711], [6.953, 9.159, 23.732], [9.314, 10.294, 15.245], [6.955, 3.91, 23.734], [5.306, 10.045, 18.085], [-0.048, 3.91, 23.731], [-0.045, 5.278, 22.257], [8.706, 7.863, 23.361], [8.706, 6.39, 21.97], [10.356, 10.294, 20.142], [8.838, 3.897, 19.668], [0.417, 10.473, 14.384], [6.359, 2.114, 11.785], [0.57, 3.48, 13.884], [3.473, 9.077, 16.699], [2.214, 0.947, 11.961], [4.083, 8.051, 12.622], [6.995, 9.194, 16.088], [1.358, 7.951, 17.64], [0.21, 2.772, 19.527], [1.951, 4.499, 14.264], [8.825, 1.579, 15.429], [1.669, 0.253, 18.262], [2.877, 8.961, 11.731], [0.266, 1.836, 14.501], [9.63, 3.054, 11.091], [6.39, 6.399, 15.999], [8.014, 1.832, 13.913], [-0.083, 7.782, 19.657], [4.3, 1.8, 16.582], [2.247, 2.468, 11.074], [8.678, 9.118, 16.387], [5.706, 2.152, 15.654], [9.764, 1.968, 16.85]]}, "run_times": ["melt and quench of 2 cells with the learned potential PET-MAD, 64 runs (167 atoms): 1,915 to 5,042 s each on 4 vCPUs (AMD EPYC, Intel Xeon).", "r²SCAN relaxation, 128 runs (167 atoms): 102 to 1,306 s each on 16 vCPUs (AMD EPYC, Intel Xeon).", "HSE06 single point, 4 runs (167 atoms): 376 to 426 s each on 16 vCPUs (AMD EPYC)."]}